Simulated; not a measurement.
{"formula": "La2YBi3", "space_group": "I4/mmm", "property": "relaxed structure and formation energy", "method": {"name": "r²SCAN+rVV10", "program": "our DFT code"}, "notes": ["A learned potential took the relaxation's first steps, and DFT finished it. No distortion of lower symmetry was looked for, except any that an order of spins or orbitals brings, so the crystal may be unstable against one.", "The values with spin–orbit coupling rest on a further run, with no atom moved. All the others leave it out. In our tests on six compounds, our DFT code and VASP differed by 0.01 eV per atom on average in the coupling's effect on the formation energy.", "The hull is built from a list of measured and predicted phases of these elements, in the same method. Most of those were relaxed by a learned potential and then loosely by DFT, which in a few left the potential's cell as it was.", "In our tests the cohesive energies of 22 transition metals missed by 0.4 eV per atom on average, and a compound carries its elements' errors in proportion.", "Without spin–orbit coupling, which lowers free atoms of Tl, Pb, Bi and Po, the cohesive energy is too high.", "The states at the Fermi level are averaged over about 0.1 eV.", "A label such as Bi1 counts that element's sites, in the structure's order.", "The formation energy is relative to double hcp La, hcp Y (ferromagnetic in r²SCAN+rVV10, unlike the real metal; the moments lower that metal by about 40 meV per Y atom) and rhombohedral Bi."], "structure": {"cell": {"a": 4.618, "c": 19.525}, "sites": [["La", "4e", 0, 0, 0.3337], ["Y", "2a", 0, 0, 0], ["Bi", "2b", 0, 0, 0.5], ["Bi", "4e", 0, 0, 0.1632]], "relaxed_in": "r²SCAN+rVV10", "before_relaxation": {"source": "a calculated one from the Alexandria database", "space_group": "I4/mmm", "cell": {"a": 4.643, "c": 19.625}, "sites": [["La", "4e", 0, 0, 0.3335], ["Y", "2a", 0, 0, 0], ["Bi", "2b", 0, 0, 0.5], ["Bi", "4e", 0, 0, 0.1633]]}}, "values": {"formation_energy_eV_per_atom": -1.229, "energy_above_hull_meV_per_atom": 22, "cohesive_energy_eV_per_atom": 4.64, "band_gap_eV": 0.0, "states_at_fermi_level_per_eV_per_atom": 0.1, "unenhanced_sommerfeld_coefficient_mJ_per_K2_per_mol_of_atoms": 0.23, "density_g_per_cm3": 7.92, "volume_Å3_per_atom": 34.7, "magnetic_order": "none", "formation_energy_with_spin_orbit_eV_per_atom": -1.218, "band_gap_with_spin_orbit_eV": 0.0, "states_at_fermi_level_with_spin_orbit_per_eV_per_atom": 0.16, "dimensions_of_bonding": 3, "is_polar": false, "nearest_neighbours_Å": {"Y–Bi": 3.19, "La–Bi": 3.25}, "neighbours": {"La": "6 Bi (1 at 3.25, 4 at 3.27 and 1 at 3.33 Å) [octahedron]", "Y": "6 Bi (2 at 3.19 and 4 at 3.27 Å) [octahedron]", "Bi1": "2 La at 3.25 Å and 4 Y at 3.27 Å", "Bi2": "1 Y at 3.19 Å and 5 La (4 at 3.27 and 1 at 3.33 Å)"}, "lowest_mixture_of_other_formulas": [{"formula": "LaBi", "space_group": "Fm-3m", "share_of_atoms": 0.667, "formation_energy_eV_per_atom": -1.305, "structure_is_from": "the Materials Project"}, {"formula": "YBi", "space_group": "Fm-3m", "share_of_atoms": 0.333, "formation_energy_eV_per_atom": -1.141, "structure_is_from": "the Materials Project"}], "energy_above_that_mixture_meV_per_atom": 22}, "notes_on_the_results": {"notes": ["Another structure of this formula, one from OQMD in space group P-3m1, lies 16 meV per atom below the crystal. That structure has a formation energy of −1.245 eV per atom and 34.5 Å³ per atom, and is listed with 6 atoms in its primitive cell. On its own mesh of k-points, that structure's gap is zero in r²SCAN+rVV10.", "No lower state came from starting with parallel spins.", "It has no gap, as the valence and conduction bands overlap, by at least 0.41 eV.", "With spin–orbit coupling it has no gap, as the valence and conduction bands overlap by at least 0.40 eV. Without it there is none, as they overlap by at least 0.41 eV. The two overlaps come from different k-points, so a change in them needn't all be the coupling's."], "on_the_method": {"known_error": "On compounds with a large volume per atom in our tests, it missed measured formation enthalpies by 0.06 eV per atom and volumes by 1.7% on average. Its competing phases and elements may have used any of our builds. Put on one zero, their energies agreed within 0.13 meV per atom in nine of ten, but about one magnetic run in fifty ended in another state."}}, "run_times": {"relaxation_and_ground_state": ["The learned potential PET-MAD, first guess at the structure, which DFT may not use (6 atoms): 15 s on 4 vCPUs (AMD EPYC).", "Our DFT code, r²SCAN+rVV10 single point, 5 runs (6 atoms): from 10 s (243 k-points, light settings) to 13 s (512 k-points) on 4 vCPUs (AMD EPYC), summing to 57 s.", "Our DFT code, r²SCAN+rVV10 relaxation (6 atoms, 243 k-points, 5 steps): 11 s on 16 vCPUs (AMD EPYC).", "Our DFT code, r²SCAN+rVV10 single point with band energies, 2 runs (6 atoms, 243 k-points): 8 s (bands at 127 k-points) and 10 s (bands at 346 k-points) on 16 vCPUs (AMD EPYC).", "Our DFT code, r²SCAN+rVV10 single point with band energies (6 atoms, 243 k-points, bands at 11 k-points): 18 s on 4 vCPUs (AMD EPYC).", "Our DFT code, r²SCAN+rVV10 single point with density of states (6 atoms, 147 k-points, 1,176-point k-mesh for the density of states): 22 s on 4 vCPUs (AMD EPYC).", "Our DFT code, r²SCAN+rVV10+SOC single point with density of states (6 atoms, 147 k-points, 1,176-point k-mesh for the density of states): 19 s on 16 vCPUs (AMD EPYC).", "Our DFT code, r²SCAN+rVV10+SOC single point with band energies (6 atoms, 147 k-points, bands at 9 k-points): 10 s on 16 vCPUs (AMD EPYC).", "Together these used 23 vCPU-minutes."]}}